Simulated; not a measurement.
{"formula": "NaGaCl4", "space_group": "P2_12_12_1", "property": "barrier to an ion's migration", "of": {"ion": "Na", "charge": 1, "mechanism": "vacancy", "path": "the easiest that leads in all three directions"}, "method": {"name": "r²SCAN+rVV10 in a supercell, on paths from nudged elastic bands in the learned potential PET-MAD", "program": "The DFT code, with UPET 0.3.1 and ASE 3.30 for the paths", "known_error": "For vacancies of singly charged cations in eleven crystals in our tests, plain r²SCAN missed measured barriers by 0.1 eV on average, and at worst by 0.3 eV."}, "notes": ["The barrier is the least energy, above the lowest form of one isolated vacancy, at which the hops that were found join into one network in three directions. The energy to make the vacancy, its binding to other defects, and zero-point motion are left out.", "The supercell has 48 atoms and repeats every 11.5 Å, with the crystal's lattice held. The vacancy is made by removing Na⁺, against a uniform background charge, so no polaron goes with it.", "The potential's own figures come from structures that the learned potential PET-MAD relaxed and DFT didn't. The potential was trained on r²SCAN, and has no notion of charge.", "The search follows a limited number of forms and hops, and can miss a lower path.", "Fixed settings of the search for hops, unless a run says otherwise: BFGS relaxes the defect's forms to 0.015 eV/Å or for 150 steps, whichever comes first. Each hop is first relaxed halfway along, in up to 5 of the roomiest ways past the atoms in between. Only hops that may bear on a barrier, and a few more, get a band, by one of those ways. Another way gets one only if its middle lies below that band's top, so a lower way can be missed. A band starts with 5 to 9 images between its ends, and has springs of 1 eV/Å² and the improved tangent. FIRE moves it to 0.3 eV/Å or for 25 steps, and then, with its top image climbing and looser limits for the others, to 0.04 eV/Å or for 80 steps. A band that passes a resting place is split there. A top image that hasn't settled is then moved on its own, by BFGS. A hop is given up if its ends relax to other places, if over 0.12 eV/Å is left on its top image, or if an atom jumps over 2.2 Å between images. In a larger cell BFGS relaxes each form and saddle to 0.01 eV/Å or for 110 steps, with a saddle kept from moving along its unstable mode, or along its band if none is found. It counts as lost there if its fastest atom's distance to one of its 4 nearest neighbours changes by over 0.3 Å. Any band still running 120 minutes into the search is stopped, and so is any relaxation at 180 minutes.", "Fixed settings of the denser bands in PET-MAD: up to 12 hops that still have no saddle, and may decide the easiest path or the barrier that was asked for, get such bands from two starts, and keep the lower. Those have 7 to 35 images between their ends, whatever number the run has set, and springs of 5 eV/Å². FIRE moves them whole for up to 250 steps, and only then do their top images climb, by BFGS. They are given up 220 minutes into the search, and in this potential the search's other two limits on time are 180 minutes longer than usual.", "Fixed settings of DFT's correction of a hop: it takes up to 10 quasi-Newton steps, which start from the potential's force constants and move no atom over 0.2 Å. They end once the next is predicted to change the energy by under 0.02 eV, or 0.06 after the last that is allowed, and that change is added. A saddle whose first forces reach 0.15 eV/Å (rms) is also tested by a step off it, if any step is left.", "The remaining notes are on the crystal's structure and ground state.", "The gap of a halide in r²SCAN+rVV10 is typically 25 to 35% too narrow, by our tests."], "caution": "Some of these results are doubtful; see the notes after them.", "structure": {"cell": {"a": 6.125, "b": 9.675, "c": 10.06}, "sites": [["Na", "4a", 0.0594, 0.0373, 0.3684], ["Ga", "4a", 0.0339, 0.7369, 0.7128], ["Cl", "4a", 0.1371, 0.5586, 0.5966], ["Cl", "4a", 0.1722, 0.7293, 0.913], ["Cl", "4a", 0.1751, 0.9246, 0.6245], ["Cl", "4a", 0.1769, 0.7568, 0.2844]], "relaxed_in": "r²SCAN+rVV10", "starting_structure": "a calculated one from the Materials Project"}, "values": {"barrier_in_all_three_directions_eV": 0.69, "hops_calculated_in_DFT": [{"between": "two Na sites", "length_Å": 5.59, "saddle_above_the_lowest_form_eV": 0.6}, {"between": "two Na sites", "length_Å": 5.77, "saddle_above_the_lowest_form_eV": 0.69}, {"between": "two Na sites", "length_Å": 6.34, "saddle_above_the_lowest_form_eV": 0.72}, {"between": "two Na sites", "length_Å": 5.44, "saddle_above_the_lowest_form_eV": 0.78}], "neighbours_of_the_moving_ion": {"at_the_limiting_saddle": "3 Cl at 2.52 to 2.61 Å, 4 more Cl at 3.36 to 3.69 Å and 3 Ga at 3.69 to 4.02 Å", "nearest_other_atom_there": "Cl at 4.10 Å", "nearest_Cl_there_had_they_not_moved": "1.82 to 2.43 Å", "nearest_Cl_when_it_is_on_its_lattice_site": "7 at 2.77 to 3.21 Å"}, "by_the_learned_potential_alone": {"barrier_in_all_three_directions_without_size_correction_eV": 0.64, "energies_along_the_limiting_hop_without_size_correction_eV": [0.0, 0.15, 0.38, 0.49, 0.45, 0.39, 0.49, 0.64, 0.41, 0.11, 0.01], "limiting_hop_bows_by_Å": 1.6}}, "ground_state": {"method": "r²SCAN+rVV10", "program": "dft", "energy_above_hull_meV_per_atom": 0, "magnetic_order": "none"}, "notes_on_the_results": {"notes": ["For the lowest vacancy and the other saddles, DFT's energy is that of a structure which the potential relaxed and DFT didn't, since DFT's forces on it were already small.", "The barrier isn't corrected for the strain between the defect and its periodic copies, which is often worth 0.1 eV. The potential's correction, from a cell of 288 atoms (20.1 Å), wasn't applied, since not every form and saddle could be followed into that cell.", "In the potential, and before any correction for the cell's size, the limiting hop has a resting place on the way, 0.25 eV below the saddle.", "On the potential's vacancy and saddle, r²SCAN+rVV10 found forces of 0.05 eV/Å (rms). Relaxing the saddle in r²SCAN+rVV10 moved atoms by up to 0.07 Å. That took 1 step for the saddle.", "Of 7 candidate hops, the potential has a finished band for each. With no correction for the cell's size, it has the limiting hop's top at 0.64 eV. The lowest hops that this calculation left to the potential are one of 6.13 Å along a, with its top at 0.74 eV by a path that bows 2.1 Å; one of 6.88 Å, at 0.94 eV; one of 7.63 Å, at 1.34 eV by a path that bows 3.1 Å.", "The easiest path, which crosses the crystal along c, takes 0.60 eV, by a calculation that rests partly on structures which only the potential relaxed.", "To the potential this lattice is squeezed, with a mean pressure of 0.6 GPa, which can shift its own values.", "In the supercell the potential has 0.54 eV for the saddle that limits its own easiest path, and on the same structures, with no atom moved, a second potential, PET-OMat, has 0.51 eV."]}, "run_times": {"this_property": ["The learned potential PET-MAD, relaxations and nudged elastic bands for a vacancy's hops, then single points of the smaller cell in PET-OMat (47 atoms, at least 7 paths, minima and saddles relaxed again with 287 atoms): 11 min on 16 vCPUs (AMD EPYC).", "The learned potential PET-MAD, finite-difference Hessian to precondition DFT's steps, 5 runs (47 atoms): 21 to 36 s each on 4 vCPUs, summing to 2.2 min.", "r²SCAN+rVV10 single point, 6 runs (47 atoms, 1 k-point, charged cell): 23 to 27 s each on 4 vCPUs (Intel Xeon), summing to 2.5 min.", "Together these used 3.3 vCPU-hours."]}}